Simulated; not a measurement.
{"formula": "C25H32N2O7", "space_group": "P1", "property": "orbital make-up of the electronic states", "method": {"name": "r²SCAN+rVV10, with Löwdin's projections of the states", "program": "our DFT code", "known_error": "In our tests on 61 crystals, our DFT code and VASP agreed within 0.05 eV on a centre and 1 point on a share nine times in ten, but another choice of orbitals often changes a share by 10 to 60% of itself, and typically moves a centre by 0.1 eV, or by 0.3 for an early metal's d and 0.7 for a metal's p."}, "notes": ["Our DFT code projects the states on free atoms' orbitals, made orthogonal by Löwdin's method, and our own script averages over energy, so counts and shares are approximate.", "A shell's centre is the mean energy of the middle 80% of its filled states, over all its element's atoms, and its marks are the means around their 10% and 90% points. Its count includes its share of the bonds, so a formally empty shell has one too.", "Energies are from the valence-band top, and states are counted down to −12 eV. A shell may have gaps between its marks, so its centre is a mean and needn't be a level. Weight in a distant band can pull a mark far out, and the centre too.", "The shares of the highest filled and the lowest empty state are means over any states that are degenerate with them. Those within 0.3 eV can differ, since a flatter band nearby can outweigh that state.", "The rest of the states lies in shells that aren't named, such as most elements' outer s, or in no orbital, as between the atoms.", "The remaining notes are on the crystal's structure and ground state.", "In a crystal of molecules, the gap in r²SCAN+rVV10 was typically 35 to 45% narrower than by G₀W₀ in our tests."], "caution": "Some of these results are doubtful; see the notes after them.", "structure": {"cell": {"a": 5.951, "b": 9.437, "c": 10.914, "alpha": 88.23, "beta": 74.24, "gamma": 77.4}, "sites": [["C", "1a", 0, 0, 0], ["C", "1a", 0.0095, 0.0626, 0.8684], ["C", "1a", 0.0316, 0.1254, 0.1894], ["C", "1a", 0.0454, 0.2751, 0.3649], ["C", "1a", 0.104, 0.6239, 0.9582], ["C", "1a", 0.2088, 0.4708, 0.9966], ["C", "1a", 0.233, 0.4178, 0.6711], ["C", "1a", 0.2613, 0.7946, 0.5684], ["C", "1a", 0.3002, 0.4757, 0.7803], ["C", "1a", 0.3166, 0.2508, 0.3282], ["C", "1a", 0.3044, 0.7428, 0.4446], ["C", "1a", 0.4313, 0.8542, 0.6023], ["C", "1a", 0.5164, 0.7505, 0.3529], ["C", "1a", 0.5586, 0.4922, 0.7436], ["C", "1a", 0.5555, 0.6925, 0.2206], ["C", "1a", 0.6017, 0.0743, 0.9756], ["C", "1a", 0.6411, 0.8638, 0.5109], ["C", "1a", 0.6838, 0.813, 0.3864], ["C", "1a", 0.7363, 0.8224, 0.9778], ["C", "1a", 0.7521, 0.9574, 0.04], ["C", "1a", 0.7736, 0.174, 0.9156], ["C", "1a", 0.8131, 0.2445, 0.0295], ["C", "1a", 0.8342, 0.6733, 0.0175], ["C", "1a", 0.9277, 0.4337, 0.3991], ["C", "1a", 0.952, 0.176, 0.4697], ["H", "1a", 0.0415, 0.0629, 0.4464], ["H", "1a", 0.0432, 0.4169, 0.6997], ["H", "1a", 0.0831, 0.4305, 0.0744], ["H", "1a", 0.1639, 0.1109, 0.832], ["H", "1a", 0.1525, 0.9198, 0.012], ["H", "1a", 0.0987, 0.7843, 0.6396], ["H", "1a", 0.1969, 0.7027, 0.9828], ["H", "1a", 0.1727, 0.6949, 0.4187], ["H", "1a", 0.2707, 0.4863, 0.589], ["H", "1a", 0.3376, 0.3074, 0.6452], ["H", "1a", 0.3757, 0.4673, 0.0216], ["H", "1a", 0.3713, 0.2829, 0.4091], ["H", "1a", 0.3803, 0.3176, 0.2483], ["H", "1a", 0.4009, 0.1366, 0.3047], ["H", "1a", 0.4046, 0.8893, 0.6997], ["H", "1a", 0.4315, 0.1335, 0.0363], ["H", "1a", 0.4402, 0.7684, 0.1729], ["H", "1a", 0.5048, 0.5871, 0.2232], ["H", "1a", 0.5794, 0.5784, 0.6753], ["H", "1a", 0.6116, 0.5207, 0.8262], ["H", "1a", 0.6768, 0.391, 0.6992], ["H", "1a", 0.6868, 0.955, 0.1434], ["H", "1a", 0.7086, 0.2521, 0.8515], ["H", "1a", 0.7469, 0.5942, 0.9886], ["H", "1a", 0.7744, 0.9094, 0.537], ["H", "1a", 0.7332, 0.4504, 0.4217], ["H", "1a", 0.7593, 0.1875, 0.4868], ["H", "1a", 0.8489, 0.8198, 0.3159], ["H", "1a", 0.9864, 0.2074, 0.5574], ["H", "1a", 0.9738, 0.4677, 0.482], ["H", "1a", 1.0019, 0.9837, 0.7996], ["H", "1a", 0.9857, 0.5023, 0.3196], ["O", "1a", 0.1402, 0.012, 0.2207], ["O", "1a", 0.1439, 0.613, 0.8243], ["O", "1a", 0.251, 0.3829, 0.885], ["O", "1a", 0.5514, 0.9953, 0.8777], ["O", "1a", 0.7239, 0.3657, 0.0747], ["O", "1a", 0.7998, 0.6761, 0.1511], ["O", "1a", 0.9669, 0.2531, 0.2498], ["N", "1a", 0.6257, 0.8448, 0.8914], ["N", "1a", 0.9646, 0.1336, 0.0759]], "relaxed_in": "r²SCAN+rVV10", "starting_structure": "a measured one from the Crystallography Open Database"}, "values": {"filled_shells": {"C 2p": {"electrons_per_atom": 2.7, "centre_eV": -4.68, "lower_mark_eV": -8.7, "upper_mark_eV": -1.5}, "H 1s": {"electrons_per_atom": 0.7, "centre_eV": -4.86, "lower_mark_eV": -9.2, "upper_mark_eV": -2.3}, "O 2p": {"electrons_per_atom": 4.5, "centre_eV": -3.62, "lower_mark_eV": -8.2, "upper_mark_eV": -0.6}, "N 2p": {"electrons_per_atom": 3.3, "centre_eV": -4.51, "lower_mark_eV": -10.5, "upper_mark_eV": -0.9}}, "shares_within_0.3_eV_of_the_valence_band_top_percent": {"C 2p": 52, "O 2p": 32, "H 1s": 8, "N 2p": 6, "the rest": 2}, "shares_within_0.3_eV_of_the_conduction_band_bottom_percent": {"C 2p": 52, "O 2p": 20, "N 2p": 18, "H 1s": 3, "the rest": 7}, "shares_of_the_highest_filled_state_percent": {"C 2p": 62, "O 2p": 25, "N 2p": 6, "H 1s": 6, "the rest": 1}, "shares_of_the_lowest_empty_state_percent": {"C 2p": 53, "O 2p": 29, "N 2p": 8, "H 1s": 3, "the rest": 7}}, "ground_state": {"method": "r²SCAN+rVV10", "program": "our DFT code", "energy_above_hull_meV_per_atom": 208, "magnetic_order": "none"}, "notes_on_the_results": {"notes": ["What a shell has below the lowest energy that is counted, as in the 2s bands of N, O and F, is left out, so its count can be short. That limit may run through a band here, so the marks and centres of N 2p may depend on it.", "The remaining notes are on the crystal's structure and ground state.", "Its volume ends 6% smaller than in the measured structure from which it began. The calculation leaves out thermal and zero-point expansion."]}, "run_times": {"this_property": ["Our DFT code, r²SCAN+rVV10 single point with density of states (66 atoms, 45 k-points, 360-point k-mesh for the density of states): 3.6 min on 16 vCPUs (AMD EPYC)."]}}